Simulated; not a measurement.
{"step": "Si–O + H₂ → Si–H + H–O", "site": "one of the stack's own Si–O bonds", "place": "1.6 Å into the amorphous SiO₂ from interface 1, the metal face, (0001), of Al₀.₂₅Ga₀.₇₅N under SiO₂", "stack": "SiO₂ on the polar faces of Al₀.₂₅Ga₀.₇₅N", "series": ["the reactions of one bond (at Si204–O243, one of the stack's own Si–O bonds) in a stack of SiO₂ on the polar faces of Al₀.₂₅Ga₀.₇₅N, by the reagent", "the step X–Y + H₂ → X–H + H–Y (X and Y are the bond's own atoms), at the bonds of one interface in a stack of SiO₂ on the polar faces of Al₀.₂₅Ga₀.₇₅N, at interface 1, the metal face, (0001), of Al₀.₂₅Ga₀.₇₅N under SiO₂"], "model": "The clean cell has 266 atoms and is 11.5 × 11.5 Å in the plane. It repeats 12 Å of Al₀.₂₅Ga₀.₇₅N and 13 Å of amorphous SiO₂, with no vacuum. In the plane the Al₀.₂₅Ga₀.₇₅N has r²SCAN's lattice constant of GaN (a = 3.184 Å). About a quarter of each plane's cations are Al, at random, but its band edges are an ordered alloy's. The film is one small, fully bonded network of about 2.3 g/cm³, which stands in for the glass. Interface 1 has nine Ga–O and three Al–O bonds to the film. Interface 2 has seven N–Si and four N–Ga bonds to the film, with four Ga atoms in the film beside it. Both faces' bonding was chosen by counting electrons, to fill every bond and to offset the crystal's polarisation. The cell has one threefold Al atom and three threefold O atoms. The cell began with the bonds of a model of SiO₂ on the polar faces of GaN. That is one of 48 networks that were annealed by switching bonds under a model of springs, with six H atoms on chosen sorts of site. The learned potential PET-MAD relaxed the lowest, and r²SCAN chose among eight for a low energy, a clean gap, a small field in the channel and a usual density. The cell was aged until 47 anneals and pushes with PET-MAD proposed nothing that r²SCAN put 0.01 eV lower. r²SCAN then relaxed its atoms and its period. A real interface has many local structures, and this is only one.", "method": "Plane-wave PAW DFT in our DFT code, with waves that fade out about a cutoff of 510 eV and end at 561, the one k-point (¼, ¼, ¼) and 0.01 eV of Gaussian smearing. A model of springs sketched routes for this step, with its possible partners and the sides from which they meet. PET-MAD and another learned potential followed those, and proposed 2 routes. The meta-GGA r²SCAN took a single point at each one's top, and relaxed the ends of each, with all atoms free in a fixed lattice. It ran a climbing-image nudged elastic band of five inner images on 1 of them. The screened hybrid HSE06 then relaxed that route's ends and band again. The values in the double range-separated hybrid HISS are single points on HSE06's structures. The values in r²SCAN+rVV10 and the GGA RPBE are single points on r²SCAN's structures. The periodic images of each stage's fitted dipole are removed by this study's own model of layered dielectrics. Every functional's start, top and end were solved with a search for lower electronic states. This is one step at one site of one model, and another mechanism can be lower. The energies have no vibrations, tunnelling or temperature.", "known_errors": "Against 10 measured activation energies of H₂'s reaction with dangling bonds and of the H's loss, with zero-point terms, HSE06 was 0.35 eV off on average (16% of their size). That missed our marks, but beat predicting no change between like cases. The others' mean misses were: HISS 0.36 eV (17%), r²SCAN 0.39 eV (18%). At the Si and Ge of a channel, its barriers counted from H₂ in the gas were on average 0.33 eV too low (21%), and its energies to free an H atom 0.48 eV too high (18%). Some of the measured barriers count from H₂ dissolved in the oxide, which could move that first error by 0.1 eV (6%) either way. Those are all in Si, SiGe, SiC or SiO₂, and no other material's, passivant's or step's energy was checked. In 162 cases drawn at random, a wider search from another seed found a top over 0.1 eV lower in r²SCAN for 11, by up to 1.05 eV (65% of its barrier). In 124 cases, VASP's r²SCAN barrier on the same structures differed by 0.01 eV on average (0.9%).", "notes": ["In HSE06 and r²SCAN an atom over 5 Å away moves by over 0.4 Å between the ends, so the energies may include a change in the stack itself.", "The two paths differ in whether Ga137–O151 changes, so some of the functionals' spread may come from that."], "conventions": "The reaction energy is the end's less the start's. Each is this route's own local minimum, with the reactants or the products side by side, and their lowest form can lie well under it. Atoms keep their numbers in the clean stack, but for added ones and the site's own H, which follow those, and z runs across the layers. Each near atom is given in one periodic image, so a bond may cross the cell's edge. An IAO charge is an atom's charge in our DFT code's intrinsic atomic orbitals.", "bonds_in_HSE06": {"broken": ["Al144–O154", "Si204–O243", "H267–H268"], "formed": ["Ga137–O151", "Ga142–O154", "Si204–H267", "O243–H268"]}, "barrier_eV": {"HSE06": 1.19, "HISS": 1.24, "r²SCAN": 1.23, "r²SCAN+rVV10": 1.24, "RPBE": 1.24}, "reverse_barrier_eV": {"HSE06": 1.59, "HISS": 1.63, "r²SCAN": 1.53, "r²SCAN+rVV10": 1.52, "RPBE": 1.58}, "reaction_energy_eV": {"HSE06": -0.4, "HISS": -0.39, "r²SCAN": -0.3, "r²SCAN+rVV10": -0.28, "RPBE": -0.34}, "eV over the neutral site alone and H₂ in the gas": {"start": {"HSE06": 0.05, "HISS": -0.11, "r²SCAN": 0.02, "r²SCAN+rVV10": -0.08, "RPBE": 0.48}, "top": {"HSE06": 1.24, "HISS": 1.13, "r²SCAN": 1.25, "r²SCAN+rVV10": 1.16, "RPBE": 1.72}, "end": {"HSE06": -0.35, "HISS": -0.5, "r²SCAN": -0.28, "r²SCAN+rVV10": -0.36, "RPBE": 0.14}}, "agreement_of_the_functionals": {"spread_of_the_barrier": "0.05 eV, or 4% of HSE06's barrier", "all_give_the_reaction_energy_one_sign": true}, "paths": {"HSE06": {"distance_along_it_angstrom": [0.0, 2.04, 4.06, 6.13, 7.92, 9.82, 10.28], "uncorrected_energy_eV": [0.0, 0.09, 0.41, 0.72, 1.19, -0.38, -0.4], "lengths_angstrom": {"Ga137–O151": [2.55, 2.22, 2.14, 2.09, 2.07, 2.06, 2.04], "Ga142–O154": [2.83, 2.21, 1.84, 1.84, 1.83, 1.83, 1.82], "Al144–O154": [1.78, 1.94, 3.09, 3.22, 3.4, 3.52, 3.56], "Si204–O243": [1.74, 1.73, 1.73, 1.76, 2.29, 3.19, 3.23], "Si204–H267": [4.59, 4.01, 3.47, 2.54, 1.85, 1.49, 1.48], "O243–H268": [2.92, 2.78, 2.57, 2.21, 1.82, 0.98, 0.98], "H267–H268": [0.77, 0.75, 0.74, 0.74, 0.77, 1.38, 1.43]}}, "r²SCAN": {"distance_along_it_angstrom": [0.0, 2.03, 3.86, 5.7, 7.49, 8.75, 9.87], "uncorrected_energy_eV": [0.0, 0.11, 0.45, 0.74, 1.23, 0.24, -0.3], "lengths_angstrom": {"Ga142–O154": [2.71, 2.1, 1.84, 1.84, 1.83, 1.83, 1.82], "Al144–O154": [1.8, 2.01, 3.11, 3.2, 3.39, 3.45, 3.55], "Si204–O243": [1.74, 1.73, 1.73, 1.76, 2.3, 2.87, 3.23], "Si204–H267": [4.38, 3.92, 3.4, 2.53, 1.86, 1.54, 1.48], "O243–H268": [2.92, 2.69, 2.46, 2.21, 1.83, 1.11, 0.99], "H267–H268": [0.76, 0.75, 0.74, 0.74, 0.77, 1.12, 1.42]}}}, "hydrogen's_vibrations_in_r²SCAN": {"moving_atoms_with_all_others_held": ["H267", "H268"], "harmonic_modes_per_cm": {"start": [173, 411, 440, 498, 733, 4138], "top": [428, 516, 669, 880, 1260, 3920], "end": [538, 798, 1075, 1153, 2149, 3176], "H₂ in the gas": [4437]}, "note": "The top's unstable mode needs atoms that are held here, so it isn't among these, and the top's zero-point term keeps a mode too many.", "zero_point_energy_to_add_eV": {"barrier": {"H": 0.079, "D": 0.056}, "top_over_H₂_in_the_gas": {"H": 0.2, "D": 0.14}, "reverse_barrier": {"H": -0.075, "D": -0.053}, "reaction_energy": {"H": 0.155, "D": 0.109}}}, "rates": {"about": "Estimates as (kT/h) exp(−barrier/kT), with any zero-point term above, and with no entropy or tunnelling. They are for atoms that already lie as at that end, so the supply of a reactant isn't in them. A barrier under 0.15 eV has none, nor has a path with no top between its ends, or an end that is held or that lies over a dip. The isotope ratio is from the harmonic partition functions of the modes above. An error of 0.1 eV is a factor of 18 at 125 °C, and of 6 at 400 °C.", "forward at 125 °C": {"log10_per_second": {"HSE06": -3.1, "HISS": -3.8, "r²SCAN": -3.7, "r²SCAN+rVV10": -3.8, "RPBE": -3.8}, "spread_in_decades": 0.7, "rate_over_that_with_D_for_every_moving_H": 0.7}, "forward at 400 °C": {"log10_per_second": {"HSE06": 3.6, "HISS": 3.3, "r²SCAN": 3.3, "r²SCAN+rVV10": 3.3, "RPBE": 3.3}, "spread_in_decades": 0.3, "rate_over_that_with_D_for_every_moving_H": 0.9}, "reverse at 125 °C": {"log10_per_second": {"HSE06": -6.3, "HISS": -6.8, "r²SCAN": -5.5, "r²SCAN+rVV10": -5.4, "RPBE": -6.1}, "spread_in_decades": 1.4, "rate_over_that_with_D_for_every_moving_H": 1.5}, "reverse at 400 °C": {"log10_per_second": {"HSE06": 1.8, "HISS": 1.5, "r²SCAN": 2.3, "r²SCAN+rVV10": 2.3, "RPBE": 1.9}, "spread_in_decades": 0.8, "rate_over_that_with_D_for_every_moving_H": 1.2}}, "electrons_in_HSE06": {"gap of Al₀.₂₅Ga₀.₇₅N, eV": 3.72, "start": {"iao_charges": {"H267": 0.05, "H268": 0.09, "Si204": 1.77, "O243": -0.83}}, "top": {"iao_charges": {"H267": 0.05, "H268": 0.09, "Si204": 1.74, "O243": -0.85}}, "end": {"iao_charges": {"H267": -0.24, "H268": 0.4, "Si204": 1.58, "O243": -0.72}}}, "ends_in_HSE06": {"start": [{"atom": "H267", "bonds_angstrom": {"H268": 0.766}}, {"atom": "H268", "bonds_angstrom": {"H267": 0.766}}, {"atom": "Si204", "bonds_angstrom": {"O261": 1.594, "O241": 1.602, "O265": 1.619, "O243": 1.738}, "bond_angles_degrees": [102.4, 104.8, 106.3, 113.5, 114.7, 115.0]}, {"atom": "O243", "bonds_angstrom": {"Si185": 1.719, "Si204": 1.738, "Ga150": 2.17}, "bond_angles_degrees": [101.8, 105.7, 134.0]}], "end": [{"atom": "H267", "bonds_angstrom": {"Si204": 1.484}}, {"atom": "H268", "bonds_angstrom": {"O243": 0.981}}, {"atom": "Si204", "bonds_angstrom": {"H267": 1.484, "O241": 1.606, "O261": 1.607, "O265": 1.619}, "bond_angles_degrees": [105.2, 107.5, 108.0, 108.8, 112.7, 114.3]}, {"atom": "O243", "bonds_angstrom": {"H268": 0.981, "Si185": 1.716, "Ga150": 1.988}, "bond_angles_degrees": [114.1, 115.7, 118.1]}]}, "near_atoms_in_HSE06_angstrom": {"start": {"H268": [3.03, 0.47, -1.51], "H267": [3.11, -0.29, -1.47], "O243": [0.16, 0.99, -1.28], "Si204": [-1.4, 0.32, -0.92], "O241": [-1.36, -1.17, -1.5], "O265": [-1.85, 0.42, 0.64], "O235": [2.02, -0.4, 1.79], "O254": [-0.23, -1.84, 1.68], "Si207": [0.58, -0.7, 2.51], "O211": [-0.32, 0.61, 2.84], "Si185": [0.9, 2.52, -1.0], "O228": [1.26, 2.85, 0.53], "O261": [-2.47, 1.25, -1.64], "H155": [1.59, -2.19, -1.71], "Ga150": [0.41, 0.76, -3.43], "O153": [2.32, 2.43, -1.78], "Ga147": [-1.76, -1.54, -3.25], "O238": [-0.11, 3.55, -1.69], "Si181": [-3.37, 0.86, 1.05], "N134": [-1.32, 0.22, -4.03], "N135": [1.75, -0.52, -3.95], "Ga139": [-2.65, 1.51, -3.4], "O154": [5.61, -0.57, -1.67], "O223": [4.48, -0.51, 0.9], "N129": [0.87, 2.51, -4.07], "Ga142": [3.54, -0.03, -3.52], "Si178": [5.74, -0.89, -0.07], "O151": [-4.18, 3.47, -1.82], "N121": [3.99, 1.77, -3.98], "Al144": [-5.01, -0.77, -3.21], "Ga137": [-5.68, 2.34, -3.56]}, "top, those over 0.1 Å from the start": {"H268": [0.0, 0.0, 0.0], "H267": [-0.41, -0.56, 0.33], "O243": [0.35, 1.06, -1.44], "Si204": [-1.67, 0.18, -0.8], "O241": [-1.57, -1.22, -1.53], "O265": [-2.5, 0.15, 0.59], "O235": [1.84, -0.55, 1.79], "O254": [-0.44, -1.94, 1.72], "Si207": [0.41, -0.79, 2.51], "O211": [-0.49, 0.54, 2.67], "Si185": [1.02, 2.55, -1.07], "O261": [-2.32, 1.38, -1.58], "Ga150": [0.6, 0.79, -3.33], "O153": [2.49, 2.61, -1.73], "Ga147": [-1.59, -1.53, -3.34], "O238": [0.02, 3.64, -1.71], "Si181": [-3.99, 0.79, 0.84], "N134": [-1.14, 0.24, -4.02], "N135": [1.97, -0.48, -3.87], "Ga139": [-2.44, 1.53, -3.38], "O154": [4.22, -0.42, -1.48], "O223": [4.35, -0.67, 1.18], "N129": [1.03, 2.55, -4.05], "Ga142": [3.75, 0.01, -3.19], "Si178": [5.12, -0.82, -0.21], "O151": [-4.35, 3.32, -1.91], "N121": [4.19, 1.8, -3.9], "Al144": [-4.7, -0.78, -3.69], "Ga137": [-5.5, 2.41, -3.39]}, "end, those over 0.1 Å from the start": {"H268": [0.45, 0.53, -0.84], "H267": [-0.59, 0.11, 0.06], "O243": [0.99, 1.05, -1.47], "Si204": [-1.9, -0.09, -0.6], "O241": [-1.82, -1.43, -1.48], "O265": [-2.98, -0.16, 0.61], "O235": [1.72, -0.5, 1.75], "O254": [-0.54, -1.93, 1.61], "Si207": [0.26, -0.77, 2.41], "O211": [-0.64, 0.57, 2.59], "Si185": [1.27, 2.69, -1.04], "O228": [1.37, 2.86, 0.56], "O261": [-2.25, 1.21, -1.48], "H155": [1.49, -2.19, -1.66], "Ga150": [0.68, 0.76, -3.41], "O153": [2.69, 2.98, -1.71], "Ga147": [-1.58, -1.58, -3.27], "O238": [0.05, 3.5, -1.67], "Si181": [-4.27, 0.77, 0.85], "N134": [-1.09, 0.21, -3.94], "N135": [2.01, -0.52, -3.92], "Ga139": [-2.4, 1.48, -3.25], "O154": [4.02, -0.6, -1.51], "O223": [4.19, -0.77, 1.16], "N129": [1.1, 2.54, -4.03], "Ga142": [3.76, -0.04, -3.23], "Si178": [4.96, -0.85, -0.24], "O151": [-4.34, 3.27, -1.9], "N121": [4.22, 1.77, -3.89], "Al144": [-4.66, -0.81, -3.69], "Ga137": [-5.46, 2.39, -3.36]}}, "run_times": ["r²SCAN relaxation in our DFT code (266 atoms): 43 s on 16 vCPUs (AMD EPYC).", "r²SCAN single point with a search for lower states in our DFT code, 4 runs (266 to 268 atoms): 146 to 249 s each on 16 vCPUs (AMD EPYC, Intel Xeon).", "sketches of the reaction's routes from a model of springs: 2 s on 2 vCPUs (AMD EPYC).", "searches for saddles and their ends with a learned potential, and not DFT (268 atoms): 9 s on one shared H100.", "r²SCAN single point in our DFT code, 2 runs (268 atoms): 53 to 57 s each on 16 vCPUs (AMD EPYC).", "r²SCAN relaxation of a reaction's end in our DFT code, 4 runs (268 atoms): 158 to 178 s each on 16 vCPUs (AMD EPYC).", "search of the reaction's routes with the learned potential PET-MAD (268 atoms): 824 s on 16 vCPUs (AMD EPYC).", "r²SCAN elastic band in our DFT code (268 atoms): 3,082 s on 16 vCPUs (Intel Xeon).", "HSE06 relaxation in our DFT code (266 atoms): 25 s on one H100.", "HSE06 single point with a search for lower states in our DFT code, 3 runs (266 to 268 atoms): 35 to 42 s each on one H200.", "HSE06 relaxation of a reaction's end in our DFT code, 2 runs (268 atoms): 22 to 30 s each on one H100.", "HSE06 elastic band in our DFT code (268 atoms): 139 s on one H100.", "HSE06 single point with a search for lower states in our DFT code (268 atoms): 37 s on one H100.", "HISS single point with a search for lower states in our DFT code, 3 runs (268 atoms): 51 to 78 s each on one H200.", "HISS single point with a search for lower states in our DFT code (266 atoms): 73 s on one H100.", "RPBE single point with a search for lower states in our DFT code, 4 runs (266 to 268 atoms): 142 to 326 s each on 16 vCPUs (AMD EPYC, Intel Xeon).", "r²SCAN+rVV10 single point with a search for lower states in our DFT code, 4 runs (266 to 268 atoms): 149 to 217 s each on 16 vCPUs (AMD EPYC).", "r²SCAN displacements of hydrogen in our DFT code, 3 runs (268 atoms): 417 to 466 s each on 16 vCPUs (AMD EPYC)."]}